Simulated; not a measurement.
{"formula": "In2O3", "space_group": "Ia-3", "property": "relaxed structure and ground state", "method": {"name": "r²SCAN", "program": "dft", "in_general": "The crystal is relaxed with density functional theory in a plane-wave PAW code, using r²SCAN, a meta-GGA functional, with spin. DFT starts from a learned potential's guess (PET-MAD or PET-OMat) where that lies near the starting structure, and from the starting structure too where the guess goes far. A few collinear magnetic orders are tried wherever a moment survives, and the relaxation keeps the starting symmetry unless such an order lowers it. All this is at 0 K, for perfectly ordered crystals, without zero-point energy, spin–orbit coupling, a Hubbard U or long-range dispersion forces."}, "structure": {"cell": {"a": 10.158}, "sites": [["In", "8a", 0, 0, 0], ["In", "24d", 0.2839, 0, 0.25], ["O", "48e", 0.0954, 0.1401, 0.6321]], "relaxed_in": "r²SCAN", "starting_structure": "a measured one from the Crystallography Open Database", "before_relaxation": {"space_group": "Ia-3", "cell": {"a": 10.117}, "sites": [["In", "8a", 0, 0, 0], ["In", "24d", 0.2837, 0, 0.25], ["O", "48e", 0.0942, 0.1412, 0.6296]]}}, "values": {"volume_Å3_per_atom": 13.1, "density_g_per_cm3": 7.04, "formation_energy_eV_per_atom": -1.851, "cohesive_energy_eV_per_atom": 4.51, "band_gap_eV": 1.66, "least_direct_gap_eV": 1.66, "magnetic_order": "none"}, "measured": ["Measured at an unlisted temperature: a = 10.117 Å (Marezio, Acta Crystallographica, 1966; COD 2310009). The relaxed volume is 1.2% larger. In the measured cell, the relaxed fractional coordinates put every atom within 0.03 Å of its measured place."], "notes_on_the_results": {"notes": ["Relaxed In₂O₃: space group Ia-3, 40 atoms in the primitive cell, 13.10 Å³ per atom, 7.04 g/cm³", "Neighbours: In1 has 6 O at 2.18 Å [InO₆ octahedron, angles 81 to 99°]. In2 has 6 O (2 at 2.14, 2 at 2.21 and 2 at 2.23 Å). O has 4 In at 2.14 to 2.23 Å. The shortest In–In distance is 3.36 Å.", "Formation energy: −1.851 eV per atom, from tetragonal In (space group I4/mmm) and O₂ molecules.", "Magnetism: no moments survive from a start with parallel spins.", "Band gap (r²SCAN): 1.66 eV, direct, at Γ."]}, "run_times": {"this_calculation": ["The learned potential PET-MAD, first guess at the structure, which DFT may not use (40 atoms): 16 s on 4 vCPUs (Intel Xeon).", "r²SCAN single point (40 atoms, 3×3×3 k-mesh, spin-polarised): 43 s on 4 vCPUs (Intel Xeon 6975P-C).", "r²SCAN single point (40 atoms, 5×5×5 k-mesh): 3 s on one H100 GPU.", "r²SCAN relaxation (40 atoms, 3×3×3 k-mesh, 6 steps): 6 s on one H100 GPU.", "r²SCAN single point with band energies (40 atoms, 3×3×3 k-mesh, bands at 25 k-points): 3 s on one H100 GPU.", "r²SCAN single point with band energies (40 atoms, 3×3×3 k-mesh, bands at 2 k-points): 14 s on 4 vCPUs (Intel Xeon 6975P-C).", "Together these used 4.9 vCPU-minutes and 11 s of an H100."]}}